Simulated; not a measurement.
{"formula": "Ca2IrCuGa", "space_group": "Imm2", "property": "orbital make-up of the electronic states", "method": {"name": "r²SCAN, with Löwdin's projections of the states", "program": "our DFT code", "known_error": "In our tests on 61 crystals, our DFT code and VASP agreed within 0.05 eV on a centre and 1 point on a share nine times in ten, but another choice of orbitals often changes a share by 10 to 60% of itself, and typically moves a centre by 0.1 eV, or by 0.3 for an early metal's d and 0.7 for a metal's p."}, "notes": ["Our DFT code projects the states on free atoms' orbitals, made orthogonal by Löwdin's method, and our own script averages over energy, so counts and shares are approximate.", "A shell's centre is the mean energy of the middle 80% of its filled states, over all its element's atoms, and its marks are the means around their 10% and 90% points. Its count includes its share of the bonds, so a formally empty shell has one too.", "Energies are from the Fermi level, and states are counted down to −12 eV, or −17 for Ga 4s and Ga 4p. A shell may have gaps between its marks, so its centre is a mean and needn't be a level. Weight in a distant band can pull a mark far out, and the centre too.", "Densities of states are of both spins, and are converged to about 5%, except beside narrow peaks and in dips. Those at the Fermi level are averaged over about 0.1 eV, so beside a steep edge they take in its tail.", "The rest of the states lies in shells that aren't named, such as most elements' outer s, or in no orbital, as between the atoms. Most metals' empty p shells aren't projected on, so their neighbours' counts and shares take in part of that weight.", "The empty d shell of Ca is projected on for the shares, and not for the counts.", "The d shell of Ca is wide enough to take in part of the neighbours' states, so its weight at the Fermi level can be too high.", "These states are calculated without spin–orbit coupling, which would split Ir 5d."], "values": {"filled_shells": {"Ir 5d": {"electrons_per_atom": 8.5, "centre_eV": -2.35, "lower_mark_eV": -3.9, "upper_mark_eV": -1.1}, "Cu 3d": {"electrons_per_atom": 9.8, "centre_eV": -3.2, "lower_mark_eV": -3.7, "upper_mark_eV": -2.3}, "Ga 4s": {"electrons_per_atom": 1.5, "centre_eV": -6.62, "lower_mark_eV": -8.1, "upper_mark_eV": -1.6}, "Ga 4p": {"electrons_per_atom": 2.8, "centre_eV": -2.82, "lower_mark_eV": -4.9, "upper_mark_eV": -0.4}}, "states_at_the_fermi_level_per_eV_per_atom": 0.44, "mean_states_per_eV_per_atom_in_ranges_from_the_fermi_level": {"−1.5 to 0 eV": 0.46, "−0.3 to 0 eV": 0.43, "0 to 0.3 eV": 0.45, "0 to 1.5 eV": 0.53}, "shares_at_the_fermi_level_percent": {"Ga 4p": 30, "Ca 3d": 23, "Ir 5d": 19, "Cu 3d": 3, "Ga 4s": 2, "the rest": 23}, "states_at_the_fermi_level_per_eV_per_atom_of_its_element": {"Ca 3d": 0.25, "Ir 5d": 0.42, "Cu 3d": 0.072, "Ga 4s": 0.045, "Ga 4p": 0.66}}, "structure": {"cell": {"a": 4.197, "b": 9.019, "c": 5.404}, "sites": [["Ca", "4d", 0, 0.3053, 0], ["Ir", "2a", 0, 0, 0.2544], ["Cu", "2a", 0, 0, 0.7426], ["Ga", "2b", 0, 0.5, 0.5118]], "relaxed_in": "r²SCAN", "starting_structure": "a calculated one from the Open Quantum Materials Database"}, "ground_state": {"method": "r²SCAN", "program": "our DFT code", "energy_above_hull_meV_per_atom": 0, "magnetic_order": "none"}, "notes_on_the_results": {"notes": ["Within 1.5 eV of the Fermi level the density of states, per eV and atom and averaged over about 0.1 eV, is highest (0.68) at the lower end of that range. Within 1.5 eV of the Fermi level it is lowest (0.40) at −1.20 eV."]}, "run_times": {"this_property": ["Our DFT code, r²SCAN single point with density of states, 2 runs (5 atoms, 9×9×9 k-mesh, 17×17×17 k-mesh for the density of states): 32 to 40 s each on 16 vCPUs (AMD EPYC).", "Of these, the runs added for the analysis of the shells (methods run: r²SCAN) used 8.5 vCPU-minutes.", "Of these, the runs added for the analysis of the Fermi level (methods run: r²SCAN) used 11 vCPU-minutes.", "A calculation may also rest on runs that weren't added for it."]}}